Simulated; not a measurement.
{"material": "amorphous SiO₂/largely crystalline HfO₂ with an oxide layer of 50% Sc and 50% Tc", "family": "dipole layers between amorphous silica and largely crystalline hafnia", "design": {"dopant": "Sc", "codopant": "Tc", "share": 50}, "added_cations_1e14_per_cm2": {"Sc": 3.63, "Tc": 3.63}, "method": "Learned potentials made this structure. NEP89 quenched the two films, and PET-MAD relaxed them, and then, with every mass set to 25 u, melted the middle of the stack at 5000 K, held it at 3200 K for 4.5 ps, cooled it to 1400 K in 9 ps and then to 100 K, and relaxed it. r²SCAN at 500 eV (PAW, Γ point, dipole correction) then relaxed it for up to 12 steps, towards 0.12 eV/Å. Atoms tagged 0 stayed where the potentials put them, and those tagged 2 moved as one body. The undoped stacks' and crystalline oxides' values were calculated beforehand in the DFT code, with the same PAW files. A threshold shift is the vacuum step of a blank, which is the same stack with a layer of HfO₂, less this stack's. In trials with Tc alone, no chain of bonds joined the silica to the hafnia in 8 of 11 cells. The shift of such a cell is that of two separate faces with the oxide between them, and not of a bonded gate stack.", "check_against_measurements": "This method missed its check: for six elements, differences between mean shifts were 0.32 V off, where 0.25 was allowed and predicting no change gives 0.44. That supports a large change's direction, and not its size. The other quantities are unchecked. Measured with Sc alone, in other stacks: −0.05 V for a whole film of its oxide, with fixed charge taken out (Adachi et al., ECS Transactions 11(4), 157, 2007). No measured shift was compared for Tc.", "limits": "There is no silicon channel, gate metal or fixed charge, and the layer was put at the interface by hand. The potentials have no explicit long-range electrostatics. PET-MAD's energies favour large dipoles more than r²SCAN's do, so it probably exaggerates differences between layers. The slab's free faces can set its gap. The melt's height is fixed by an assumed volume for each oxide, which the added thickness mostly repeats.", "note": "This is one small glass. Its step scatters from glass to glass by 0.6 to 1.2 V, depending on the layer, so only the mean of many is a prediction. A state's shares are as the DFT code divides it among the atoms, and another division would give other shares.", "zero_of_the_shifts": "The blank only adds HfO₂ to HfO₂, which should shift nothing, yet its vacuum step lies 0.26 ± 0.05 V from that of the stack with no layer, for an unknown cause. So the zero of these shifts is unsure by about that much, and those from the blank were mostly more negative than the measured ones. This layer's mean shift is negative from the blank and positive from the stack with no layer, so the calculation doesn't show which way it moves a threshold.", "threshold_shift_of_all_cells_V": {"mean": -0.241, "standard_error": 0.084, "cells": 105, "mean_from_the_stack_with_no_layer": 0.039}, "r2SCAN": {"vacuum_step_hafnia_less_silica_eV": -0.238, "slab_gap_eV": 1.556, "highest_filled_state_shares": {"O": 0.95, "Si": 0.0, "Hf": 0.04, "Tc": 0.0, "Sc": 0.0}, "lowest_empty_state_shares": {"O": 0.49, "Si": 0.01, "Hf": 0.0, "Tc": 0.48, "Sc": 0.02}, "threshold_shift_V": -0.496, "largest_force_left_eV_per_angstrom": 0.11, "dopants": {"Sc": {"effective_coordination_number": 5.0, "oxygen_bond_angstrom": 2.068, "share_of_its_oxygens_on_Si": 0.3, "share_of_its_oxygens_on_Hf": 0.45}, "Tc": {"effective_coordination_number": 4.08, "oxygen_bond_angstrom": 1.739, "share_of_its_oxygens_on_Si": 0.06, "share_of_its_oxygens_on_Hf": 0.35}}, "Si_O_Si_bridges": 44, "oxygens_on_one_Si": 7, "O_O_bonds": 0}, "structure_from_the_learned_potentials": {"cell_angstrom": [10.5, 10.5, 31.0], "elements": "O O Si O O O O O O O Si O O O Si Si O O Si Si O O Si Si O O Si O Si Si O Si Si Si Si Si O Si Si O Si O Si O O O O O Si O O O O O O Si O O O O O O O Si O O Si O O O O O O Hf Hf Hf O O O Hf O O O O O Hf O O O Hf Hf Hf O O O Hf O O O O O Hf O O O O O O O Hf O O O O Hf O Hf O O Hf Hf O O O Hf O O O O O Hf O Hf Hf Hf Hf O Hf O O O Hf O Hf O O O Tc O Sc Sc O O O O O Sc O Sc O O O Tc O O O O Tc O Tc O O", "tags": "1010001011010010111101101000001110001111111110101111000010000010000101112211222121112211111212222121121221212212111112122111222222211112111222211111111111111111111111111111", "positions_angstrom": [[8.384, 8.84, 10.298], [10.096, 2.97, 6.386], [0.345, 0.312, 11.392], [10.276, 7.886, 8.509], [8.275, 9.634, 7.865], [0.673, 5.413, 7.627], [7.36, 6.152, 11.173], [6.567, 9.819, 5.72], [1.13, 6.307, 10.089], [10.184, 1.799, 10.823], [7.968, 6.648, 6.734], [6.402, 6.494, 13.757], [10.433, 0.871, 7.93], [6.603, 4.826, 8.727], [6.891, 7.162, 12.392], [10.237, 1.318, 6.375], [4.502, 4.329, 13.16], [6.968, 4.056, 14.001], [5.929, 3.557, 12.865], [0.741, 5.83, 11.612], [8.426, 7.992, 5.879], [4.375, 0.883, 10.948], [3.039, 4.015, 12.58], [3.906, 7.888, 8.285], [10.327, 6.716, 12.526], [9.047, 0.356, 5.751], [1.273, 0.52, 8.761], [5.052, 3.951, 6.905], [8.095, 9.594, 6.253], [8.754, 8.41, 8.817], [6.316, 3.834, 11.28], [5.378, 0.562, 12.232], [3.497, 2.011, 10.223], [2.573, 0.771, 6.221], [4.541, 2.48, 7.356], [5.128, 10.182, 6.386], [1.602, 0.256, 12.332], [6.962, 5.454, 14.902], [8.138, 9.542, 11.733], [8.032, 8.279, 12.805], [6.275, 5.195, 10.372], [5.718, 8.054, 11.769], [4.363, 7.47, 11.101], [3.115, 7.71, 12.049], [2.04, 5.24, 12.422], [2.347, 10.496, 7.657], [6.862, 0.022, 11.744], [4.578, 6.407, 8.136], [10.176, 3.242, 10.24], [2.51, 0.298, 14.946], [4.816, 5.922, 10.664], [10.42, 4.386, 11.257], [7.896, 7.128, 8.304], [5.435, 1.147, 7.068], [3.135, 2.264, 6.56], [9.962, 4.317, 7.348], [5.707, 1.976, 12.972], [4.354, 2.448, 8.962], [2.32, 7.533, 8.046], [6.473, 6.124, 6.377], [8.878, 5.3, 6.624], [1.109, 0.936, 5.54], [4.139, 8.39, 9.774], [0.96, 6.769, 8.521], [9.624, 3.639, 8.795], [4.681, 8.892, 7.271], [5.628, 5.337, 7.528], [2.002, 1.737, 9.561], [3.78, 10.468, 5.462], [9.517, 10.266, 12.129], [3.14, 3.246, 11.181], [0.716, 10.078, 9.96], [5.853, 5.601, 23.528], [7.108, 2.099, 25.109], [3.53, 0.464, 20.172], [6.168, 2.104, 21.408], [8.576, 5.604, 23.714], [5.854, 2.1, 23.527], [5.816, 0.351, 25.484], [8.653, 3.971, 20.273], [5.814, 7.356, 25.483], [1.205, 8.284, 14.332], [2.372, 2.933, 13.667], [9.929, 7.434, 21.874], [0.561, 3.852, 25.476], [9.692, 7.352, 24.002], [0.311, 8.539, 19.65], [10.066, 0.473, 18.141], [4.838, 7.745, 17.825], [5.772, 9.049, 21.415], [8.71, 0.509, 19.978], [7.11, 9.098, 25.109], [7.168, 0.19, 21.314], [3.328, 2.102, 23.723], [5.856, 9.097, 23.526], [9.69, 3.852, 24.001], [0.562, 0.351, 25.476], [4.876, 5.468, 19.649], [8.578, 9.101, 23.715], [1.961, 0.206, 21.436], [4.789, 2.046, 19.94], [4.44, 7.354, 24.014], [7.233, 3.906, 21.688], [8.257, 7.35, 25.532], [3.002, 3.852, 25.536], [4.835, 7.285, 21.98], [5.814, 3.854, 25.484], [4.205, 9.117, 20.121], [8.255, 3.852, 25.528], [1.853, 9.101, 25.109], [9.984, 3.76, 21.929], [0.56, 7.352, 25.476], [3.6, 0.01, 17.999], [7.597, 2.2, 19.838], [0.947, 5.547, 21.515], [4.696, 0.439, 21.918], [1.05, 8.807, 21.425], [0.604, 5.596, 23.52], [10.08, 2.418, 19.809], [1.854, 5.6, 25.108], [7.109, 5.602, 25.109], [1.551, 8.668, 17.117], [0.712, 4.452, 17.882], [4.747, 3.897, 21.831], [9.691, 0.353, 24.003], [3.326, 9.104, 23.723], [3.002, 0.352, 25.538], [3.326, 5.603, 23.722], [0.601, 2.1, 23.521], [8.257, 0.35, 25.531], [4.442, 0.353, 24.014], [9.904, 0.469, 21.63], [4.601, 5.581, 17.597], [9.94, 8.971, 17.638], [8.89, 7.266, 20.052], [4.442, 3.854, 24.012], [2.006, 3.889, 21.196], [0.858, 2.094, 21.372], [10.107, 5.538, 20.084], [0.603, 9.097, 23.521], [8.574, 2.101, 23.715], [1.855, 2.101, 25.108], [3.0, 7.352, 25.536], [6.006, 5.69, 21.326], [3.646, 3.98, 17.988], [4.326, 2.232, 15.644], [8.616, 4.27, 17.935], [2.032, 7.59, 15.846], [7.207, 7.675, 21.152], [9.708, 7.455, 14.39], [0.713, 2.13, 18.191], [9.418, 8.853, 15.794], [1.655, 2.431, 16.354], [0.55, 6.44, 15.699], [7.582, 5.657, 19.893], [9.532, 6.827, 17.837], [2.778, 9.281, 13.212], [9.947, 4.107, 15.648], [3.692, 3.744, 19.962], [3.471, 8.208, 15.099], [2.902, 6.208, 16.585], [2.093, 1.902, 19.56], [9.85, 5.088, 17.022], [2.071, 7.157, 21.455], [5.964, 5.314, 16.176], [4.55, 10.13, 13.198], [8.465, 9.094, 19.094], [2.769, 1.957, 15.137], [8.411, 6.041, 15.322], [5.036, 9.49, 17.812], [6.224, 10.076, 18.885], [5.627, 9.842, 16.291]]}, "structure_after_r2SCAN": {"cell_angstrom": [10.5, 10.5, 31.0], "elements": "O O Si O O O O O O O Si O O O Si Si O O Si Si O O Si Si O O Si O Si Si O Si Si Si Si Si O Si Si O Si O Si O O O O O Si O O O O O O Si O O O O O O O Si O O Si O O O O O O Hf Hf Hf O O O Hf O O O O O Hf O O O Hf Hf Hf O O O Hf O O O O O Hf O O O O O O O Hf O O O O Hf O Hf O O Hf Hf O O O Hf O O O O O Hf O Hf Hf Hf Hf O Hf O O O Hf O Hf O O O Tc O Sc Sc O O O O O Sc O Sc O O O Tc O O O O Tc O Tc O O", "tags": "1010001011010010111101101000001110001111111110101111000010000010000101112211222121112211111212222121121221212212111112122111222222211112111222211111111111111111111111111111", "positions_angstrom": [[8.381, 8.834, 10.29], [10.096, 2.97, 6.386], [0.324, 0.306, 11.381], [10.276, 7.886, 8.509], [8.275, 9.634, 7.865], [0.673, 5.413, 7.627], [7.359, 6.14, 11.136], [6.567, 9.819, 5.72], [1.177, 6.271, 10.059], [10.15, 1.782, 10.81], [7.968, 6.648, 6.734], [6.48, 6.412, 13.734], [10.433, 0.871, 7.93], [6.603, 4.826, 8.727], [6.899, 7.125, 12.378], [10.237, 1.318, 6.375], [4.553, 4.322, 13.124], [7.041, 3.959, 13.912], [5.954, 3.506, 12.812], [0.792, 5.806, 11.577], [8.426, 7.992, 5.879], [4.374, 0.831, 10.876], [3.088, 3.998, 12.555], [3.906, 7.888, 8.285], [10.353, 6.712, 12.432], [9.047, 0.356, 5.751], [1.273, 0.52, 8.761], [5.052, 3.951, 6.905], [8.095, 9.594, 6.253], [8.754, 8.41, 8.817], [6.342, 3.801, 11.233], [5.355, 0.512, 12.172], [3.498, 1.988, 10.209], [2.573, 0.771, 6.221], [4.541, 2.48, 7.356], [5.128, 10.182, 6.386], [1.592, 0.271, 12.302], [7.069, 5.343, 14.833], [8.134, 9.519, 11.73], [8.037, 8.243, 12.769], [6.271, 5.178, 10.36], [5.686, 7.995, 11.807], [4.35, 7.438, 11.09], [3.055, 7.669, 11.968], [2.072, 5.21, 12.412], [2.347, 10.496, 7.657], [6.846, -0.023, 11.717], [4.578, 6.407, 8.136], [10.142, 3.23, 10.245], [2.604, 0.254, 14.888], [4.809, 5.893, 10.647], [10.466, 4.362, 11.24], [7.896, 7.128, 8.304], [5.435, 1.147, 7.068], [3.135, 2.264, 6.56], [9.962, 4.317, 7.348], [5.662, 1.937, 12.899], [4.354, 2.448, 8.962], [2.32, 7.533, 8.046], [6.473, 6.124, 6.377], [8.878, 5.3, 6.624], [1.109, 0.936, 5.54], [4.182, 8.379, 9.767], [0.96, 6.769, 8.521], [9.624, 3.639, 8.795], [4.681, 8.892, 7.271], [5.628, 5.337, 7.528], [2.001, 1.736, 9.554], [3.78, 10.468, 5.462], [9.508, 10.248, 12.122], [3.187, 3.234, 11.157], [0.707, 10.073, 9.948], [5.959, 5.444, 23.324], [7.214, 1.942, 24.906], [3.708, 0.298, 19.873], [6.224, 1.992, 21.209], [8.682, 5.446, 23.511], [5.96, 1.943, 23.324], [5.922, 0.193, 25.28], [8.743, 3.822, 20.109], [5.92, 7.199, 25.28], [1.152, 8.341, 14.262], [2.448, 2.88, 13.618], [10.021, 7.258, 21.685], [0.667, 3.695, 25.272], [9.798, 7.194, 23.799], [0.302, 8.381, 19.446], [10.079, 0.329, 17.958], [5.365, 7.795, 17.45], [5.949, 8.881, 21.236], [8.764, 0.365, 19.771], [7.216, 8.941, 24.906], [7.246, 0.023, 21.068], [3.434, 1.945, 23.52], [5.962, 8.939, 23.322], [9.796, 3.694, 23.798], [0.668, 0.194, 25.273], [4.941, 5.402, 19.508], [8.684, 8.943, 23.512], [2.089, -0.014, 21.097], [4.884, 1.916, 19.694], [4.546, 7.197, 23.81], [7.33, 3.771, 21.528], [8.363, 7.192, 25.329], [3.108, 3.694, 25.332], [4.909, 7.159, 21.756], [5.92, 3.697, 25.281], [4.771, 9.134, 19.658], [8.361, 3.694, 25.324], [1.959, 8.943, 24.906], [10.1, 3.597, 21.728], [0.666, 7.194, 25.273], [3.786, -0.088, 17.712], [7.683, 2.075, 19.696], [1.044, 5.415, 21.307], [4.767, 0.273, 21.696], [1.078, 8.679, 21.209], [0.71, 5.438, 23.316], [10.174, 2.269, 19.622], [1.96, 5.442, 24.904], [7.215, 5.444, 24.905], [1.479, 8.708, 16.915], [0.809, 4.376, 17.749], [4.842, 3.716, 21.608], [9.797, 0.195, 23.8], [3.432, 8.947, 23.52], [3.108, 0.195, 25.335], [3.432, 5.446, 23.518], [0.707, 1.942, 23.318], [8.363, 0.193, 25.327], [4.548, 0.195, 23.811], [10.014, 0.291, 21.406], [4.747, 5.609, 17.507], [9.907, 8.85, 17.477], [8.961, 7.098, 19.882], [4.548, 3.697, 23.809], [2.095, 3.746, 20.962], [0.978, 1.934, 21.152], [10.188, 5.387, 19.894], [0.709, 8.94, 23.318], [8.68, 1.943, 23.512], [1.961, 1.944, 24.904], [3.106, 7.194, 25.333], [6.113, 5.556, 21.155], [3.777, 3.985, 17.748], [4.46, 2.17, 15.535], [8.721, 4.035, 17.767], [2.044, 7.545, 15.744], [7.34, 7.444, 21.078], [9.759, 7.386, 14.3], [0.755, 1.958, 18.006], [9.331, 8.752, 15.651], [1.826, 2.429, 16.294], [0.738, 6.294, 15.497], [7.651, 5.489, 19.678], [9.61, 6.662, 17.625], [2.723, 9.229, 13.161], [10.099, 3.958, 15.498], [3.77, 3.618, 19.707], [3.471, 8.072, 14.898], [3.002, 6.463, 16.809], [2.197, 1.761, 19.316], [9.921, 4.917, 16.886], [2.136, 7.047, 21.172], [6.086, 5.207, 16.096], [4.502, 10.081, 13.104], [8.44, 8.912, 18.955], [2.892, 1.901, 15.071], [8.543, 5.881, 15.212], [5.308, 9.553, 17.315], [6.603, 10.384, 18.037], [5.53, 9.839, 15.686]]}, "run_times": ["melt and quench of 2 cells with the learned potential PET-MAD, 64 runs (172 atoms): 2,296 to 7,483 s each on 4 vCPUs (AMD EPYC, Intel Xeon).", "r²SCAN relaxation, 128 runs (172 atoms): 174 to 1,281 s each on 16 vCPUs (AMD EPYC, Intel Xeon).", "HSE06 single point, 4 runs (172 atoms): 741 to 2,002 s each on 16 vCPUs (AMD EPYC, Intel Xeon)."]}